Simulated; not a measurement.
{"formula": "K2CoH5", "space_group": "P4/mmm", "property": "refractive index and optical absorption", "method": {"name": "r²SCAN by independent particles, moved to HSE06's gap, without excitons, local fields, phonons or spin–orbit coupling", "program": "dft"}, "notes": ["The onsets share the error of HSE06's gap. In our tests on eight compounds of Cr, Fe, Co or Ni without moments, HSE06's gap was always wider than the measured one, by 0.5 to 2.3 eV, about as much as it lay above plain r²SCAN's."], "caution": "Some of these results are doubtful; see the notes after them.", "structure": {"cell": {"a": 5.79, "c": 3.36}, "sites": [["K", "2e", 0, 0.5, 0.5], ["Co", "1a", 0, 0, 0], ["H", "1b", 0, 0, 0.5], ["H", "4j", 0.1896, 0.1896, 0]], "relaxed_in": "r²SCAN", "starting_structure": "a calculated one, made by putting other elements into a structure from the Materials Project or the Crystallography Open Database and relaxing it with the learned potential PET-OMat"}, "values": {"refractive_index_at_long_wavelengths": 1.68, "electronic_permittivity": 2.83, "refractive_index_at_589_nm": 1.72, "refractive_index_at_589_nm_by_polarisation": {"across c": 1.7, "along c": 1.76}, "birefringence_at_long_wavelengths": 0.046, "birefringence_at_589_nm": 0.057, "abbe_number": 27, "onset_of_direct_absorption_at_1_per_μm_eV": 4.34, "onset_above_band_gap_eV": 1.08, "onset_of_direct_absorption_at_10_per_μm_eV": 5.59, "direct_absorption_at_589_nm_per_μm": 0, "efficiency_of_an_ideal_solar_cell_0.5_μm_thick_by_direct_absorption_percent": 0.5}, "ground_state": {"method": "r²SCAN", "program": "dft", "energy_above_hull_meV_per_atom": 52, "magnetic_order": "none"}, "notes_on_the_results": {"notes": ["The shift to HSE06's gap, of 2.25 eV, is probably set by d or f levels. It would then be false for the other transitions, and this spectrum far from the real one.", "Every transition is moved up by 2.25 eV, which makes the least direct gap 3.26 eV, as in HSE06. That is also its band gap.", "The transition across r²SCAN's least direct gap, at Z, is forbidden or nearly so: its Kane energy 2|p|²/m is under 0.01 eV. The first transition at that point whose mean Kane energy is 1 eV or more lies 2.71 eV higher.", "Direct absorption that is under 1 per μm, but can still matter in a thick piece, begins at the least direct gap of 3.26 eV.", "Some polarisation reaches 1 per μm at 3.70 eV, and each has done so by 4.30 eV. But they don't all reach it at once until 5.54 eV. By axis, it is first reached at 4.29 eV across c and 3.70 eV along c.", "Up to 10 eV, the mean ε₂, smoothed by 0.1 eV, has peaks of 4.0 at 5.9 eV, 4.7 at 7.2 eV and 3.6 at 7.7 eV.", "The shift exceeds the gap that it corrects, so the strength of the absorption near the edge is uncertain.", "Spin–orbit coupling, which is left out, narrows the band gap by 0.06 eV, and may move the onsets by as much.", "If this gap lies between the filled and the empty d levels of Co, HSE06 may overstate it, since in pyrite it sets such levels over 1 eV farther apart than GW does (Zhang and Jiang, 2021, Front. Chem. 9, 747972). The onsets would then be too high, and the index too low.", "The remaining notes are on the crystal's structure and ground state.", "At its size, the gap in r²SCAN is typically 20 to 40% too narrow, by our tests, and can be under half the real one."], "on_the_method": {"known_error": "In our test on pyrite, in which so large a shift was set by d levels, this method put the edge of absorption over 1 eV too high."}}, "run_times": {"this_property": ["HSE06 single point with band energies (8 atoms, 128 k-points, bands at 1 k-point): 8 s on 16 vCPUs (Intel Xeon).", "r²SCAN single point with independent-particle optics (8 atoms, 252 k-points, 63-point k-mesh for the optics, 50 bands, k·p interpolation between the k-points): 46 s on 4 vCPUs (Intel Xeon).", "r²SCAN single point with independent-particle optics (8 atoms, 252 k-points, 1 k-point for the optics, 16 empty bands): 10 s on 4 vCPUs (Intel Xeon).", "Together these used 5.9 vCPU-minutes."]}}